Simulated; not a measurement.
{"reaction": "Ir(EtCp)(C2H4)2 + H2 → IrH(C2H4)2 + EtCpH", "what": "Exchange of EtCp in (ethylcyclopentadienyl)bis(ethylene)iridium with H2, in the gas", "ligands": {"EtCp": "ethylcyclopentadienyl", "C2H4": "ethylene"}, "about": "Each species is calculated as one uncharged molecule in vacuum, in its lowest form found, whatever its form in a real solid, liquid or vapour. Molecules are chosen to fill series, and some have never been made.", "series": ["Exchange of X in Ir(C2H4)2X with H2, in the gas"], "method": {"program": "The DFT code, in Gaussian basis sets, with all electrons and scalar relativity (X2C).", "structures": "Shapes, conformers and spins were searched with the learned potential OrbMol-v2. The lowest few of each spin were then relaxed in PBE0-D3(BJ), which also gave the harmonic vibrations. That used x2c-TZVPPall on C and H, and the energies' basis on other atoms.", "energies": "Single points on those structures, each with a search for lower electronic states, in x2c-TZVPPall (quadruple zeta from K on) with added diffuse functions, and with no counterpoise correction. Open shells are unrestricted, and so is a singlet where that lowers it. Each species has the spin that is lowest in ωB97M-V, which is the main method. ωB97M(2) is a double hybrid. Its second-order term can fail badly for a partly filled d shell, above all in the first row.", "CCSD(T)": "On restricted Hartree–Fock orbitals, in x2c-TZVPPall, plus MP2's change on going to x2c-QZVPPall with added diffuse functions. Hf to Hg instead have cc-pwCVTZ-PP and cc-pwCVQZ-PP, with core potentials. The valence is correlated, with any shells just under it, and the rest is frozen. It isn't extrapolated to a complete basis.", "thermal_terms": "An ideal gas at 1 bar, of rigid rotors with PBE0-D3(BJ)'s unscaled harmonic vibrations. The entropy of modes under about 100 cm⁻¹ is damped by Grimme's formula. Only one conformer counts, so entropies and free energies of floppy molecules are rough. All the methods share these terms, and the spin–orbit shift.", "charges_and_bond_orders": "Intrinsic charges and spin populations come from the DFT code's own form of intrinsic atomic orbitals, and bond orders are Wiberg–Mayer indices in similar orbitals.", "spin_orbit_coupling": "Its shift is that of self-consistent two-component PBE0, in a triple-zeta basis with spin–orbit core potentials on heavy atoms. A light degenerate radical has its first-order lowering instead, and a free F, Cl or Br atom has its hydride's shift plus that lowering (an atom's from the DFT code's built-in PBE atom)."}, "check_against_measurements": "This reaction counts as unchecked, as the check had too few cases like it. On 30 measured exchange enthalpies (nearly all the mean, per ligand, of replacing all of a centre's halides, methyls or hydrides with HF or water), ωB97M-V is off by a mean of 5 kJ/mol (11%), and passes the marks that were set beforehand.", "check_of_the_search": "Of 139 random reactions that were searched again, with 2.5 times the effort and other random starts, 0 of 263 species and 2 of 32 saddles came out over 4 kJ/mol lower. The largest fall in a barrier was 41 kJ/mol (13%). The reaction enthalpies moved by a mean of 0.1 kJ/mol (0.04%). That leaves out 1 whose repeat hadn't ended.", "products_less_reactants": {"enthalpy_at_298_K_kJ_per_mol": {"ωB97M-V": 199.8, "PBE0-D3(BJ)": 189.6, "r²SCAN-D4": 179.9, "ωB97M(2)": 228.4, "CCSD(T)": 202.7}, "agreement": "The 5 values agree on its sign. They span 48 kJ/mol, or 24% of ωB97M-V's.", "its_parts_kJ_per_mol": {"ωB97M-V electronic energy": 191.7, "spin–orbit shift": 0.3, "PBE0-D3(BJ) zero-point energy": 11.3, "heating to 298 K": -3.6}, "PBE0-D3(BJ)_entropy_at_298_K_J_per_mol_K": 82, "ωB97M-V_Gibbs_energy_at_1_bar_kJ_per_mol": {"298 K": 175, "500 K": 158, "700 K": 142}, "D3(BJ)_dispersion's_part_of_PBE0's_value_kJ_per_mol": 26.8}, "barrier": {"path": "One step, in the reactant's spin, in which one molecule of the co-reactant binds to the centre, and passes a hydrogen to the leaving ligand's donor atom. No other mechanism was searched, and one may be faster. Oxidative addition followed by reductive elimination, a common path on a centre with d electrons to spare, wasn't searched.", "no_result": "The learned potential OrbMol-v2 found a saddle point, but neither PBE0-D3(BJ) nor ωB97M-V gave one from it that joins these reactants and products. That doesn't show that there is none."}, "species": [{"species": "Ir(EtCp)(C2H4)2", "name": "(ethylcyclopentadienyl)bis(ethylene)iridium", "formula": "C11H17Ir", "spin": "singlet", "spins_tried": ["singlet", "triplet"], "starts_relaxed": {"by the learned potential": 42, "by DFT, until clearly higher": 7}, "in_PBE0-D3(BJ)": {"bonds_to_the_centre": [{"ligand": "EtCp", "count": 1, "binds": "by 5 of its 5 possible donor atoms", "distances_Å": {"Ir–C": [2.178, 2.21, 2.228, 2.251, 2.281]}, "sum_of_those_bonds'_orders": 1.27, "ligand's_intrinsic_charge_e": -0.32}, {"ligand": "C2H4", "count": 2, "binds": "by 2 of its 2 possible donor atoms", "distances_Å": {"Ir–C": [2.099, 2.099]}, "sum_of_those_bonds'_orders": 1.19, "ligand's_intrinsic_charge_e": -0.27}], "angles_degrees": {"C2H4–Ir–C2H4": [94], "C2H4–Ir–EtCp": [133]}, "centre's_charge_e": {"intrinsic": 0.87, "Bader": 0.6}, "dipole_moment_D": 1.93, "highest_filled_level_eV": -5.84, "orbital_gap_eV": 5.65, "zero_point_energy_kJ_per_mol": 657.8, "entropy_at_298_K_J_per_mol_K": 480, "strongest_harmonic_infrared_bands_[cm⁻¹,km/mol]": [[1194, 28], [1212, 33], [3116, 90], [3125, 54], [3207, 64]], "atoms_Å": "Ir 0.000 0.000 0.000; C 0.041 2.206 -0.447; C -0.058 2.068 0.959; C -1.132 2.605 1.847; C -2.476 2.784 1.162; C 1.096 1.343 1.399; C 1.922 1.055 0.279; C 1.243 1.559 -0.877; H -0.671 2.700 -1.088; H -1.237 1.941 2.709; H -0.793 3.565 2.253; H -2.813 1.841 0.729; H -2.418 3.520 0.359; H -3.229 3.130 1.871; H 1.307 1.083 2.425; H 2.880 0.562 0.298; H 1.604 1.516 -1.893; C -0.917 -0.842 -1.690; C 0.359 -1.447 -1.478; H -1.814 -1.418 -1.488; H -1.040 -0.126 -2.496; H 1.189 -1.175 -2.121; H 0.412 -2.469 -1.121; C -1.569 -0.839 1.124; C -0.377 -1.603 1.305; H -1.897 -0.175 1.918; H -2.388 -1.255 0.548; H -0.310 -2.586 0.853; H 0.172 -1.523 2.237"}}, {"species": "H2", "name": "hydrogen", "formula": "H2", "smiles": "[H][H]", "spin": "singlet"}, {"species": "IrH(C2H4)2", "name": "bis(ethylene)hydridoiridium", "formula": "C4H9Ir", "spin": "singlet", "spins_tried": ["singlet", "triplet"], "starts_relaxed": {"by the learned potential": 38, "by DFT, until clearly higher": 3}, "in_PBE0-D3(BJ)": {"bonds_to_the_centre": [{"ligand": "H", "count": 1, "distances_Å": {"Ir–H": 1.525}, "bond_order": 0.92, "relaxed_force_constant_N_per_m": 357, "ligand's_intrinsic_charge_e": 0.02}, {"ligand": "C2H4", "count": 2, "binds": "by 2 of its 2 possible donor atoms", "distances_Å": {"Ir–C": [2.09, 2.13]}, "sum_of_those_bonds'_orders": 1.16, "ligand's_intrinsic_charge_e": -0.19}], "angles_degrees": {"C2H4–Ir–C2H4": [175], "C2H4–Ir–H": [93]}, "centre's_charge_e": {"intrinsic": 0.35, "Bader": 0.31}, "dipole_moment_D": 0.83, "highest_filled_level_eV": -5.64, "orbital_gap_eV": 4.05, "zero_point_energy_kJ_per_mol": 303.2, "entropy_at_298_K_J_per_mol_K": 354, "strongest_harmonic_infrared_bands_[cm⁻¹,km/mol]": [[432, 24], [983, 20], [1254, 62], [1532, 15], [3092, 16]], "atoms_Å": "Ir 0.000 0.000 0.000; H -0.621 1.202 -0.704; C 0.423 -1.398 -1.496; C 0.909 -0.153 -1.920; H 1.107 -2.124 -1.054; H -0.478 -1.828 -1.918; H 0.383 0.406 -2.683; H 1.962 0.092 -1.824; C 0.052 0.479 2.034; C -1.231 0.777 1.554; H 0.228 -0.456 2.566; H 0.772 1.262 2.249; H -2.056 0.091 1.718; H -1.525 1.806 1.387"}}, {"species": "EtCpH", "name": "1-ethylcyclopentadiene", "formula": "C7H10", "smiles": "CCC1=CC=CC1", "spin": "singlet"}], "run_times": ["search over shapes, conformers and spins, with the learned potential OrbMol-v2, 4 runs (2 to 29 atoms): 10 to 335 s each on 4 vCPUs (AMD EPYC).", "PBE0-D3(BJ) relaxations and vibrations, in the DFT code (29 atoms): 721 s on 16 vCPUs (AMD EPYC).", "single points in four functionals, with PBE0's charges and bond orders, in the DFT code (29 atoms): 181 s on 16 vCPUs (AMD EPYC).", "PBE0-D3(BJ) relaxations and vibrations, in the DFT code (2 atoms): 3 s on 4 vCPUs (AMD EPYC).", "single points in four functionals, with PBE0's charges and bond orders, in the DFT code (2 atoms): 10 s on 4 vCPUs (AMD EPYC).", "PBE0-D3(BJ) relaxations and vibrations, in the DFT code, 2 runs (14 to 17 atoms): 26 to 262 s each on 8 vCPUs (AMD EPYC).", "single points in four functionals, with PBE0's charges and bond orders, in the DFT code, 2 runs (14 to 17 atoms): 40 to 244 s each on 8 vCPUs (AMD EPYC).", "PBE0 single points without and with spin–orbit coupling, in the DFT code (29 atoms): 30 s on 8 vCPUs (AMD EPYC).", "CCSD(T) in a triple-zeta basis, and MP2 in a quadruple-zeta one, in the DFT code (29 atoms): 75 s on one H200.", "PBE0 single points without and with spin–orbit coupling, in the DFT code, 3 runs (2 to 17 atoms): 3 to 14 s each on 4 vCPUs (AMD EPYC).", "CCSD(T) in a triple-zeta basis, and MP2 in a quadruple-zeta one, in the DFT code (2 atoms): 3 s on 4 vCPUs (AMD EPYC).", "CCSD(T) in a triple-zeta basis, and MP2 in a quadruple-zeta one, in the DFT code, 2 runs (14 to 17 atoms): 85 to 94 s each on 16 vCPUs (AMD EPYC).", "search for the saddle point, with the learned potential OrbMol-v2 (31 atoms): 914 s on 4 vCPUs (AMD EPYC).", "PBE0-D3(BJ) saddle search and vibrations, in the DFT code (31 atoms): 728 s on 16 vCPUs (AMD EPYC).", "ωB97M-V saddle search, relaxations and vibrations, in the DFT code (31 atoms): 649 s on 32 vCPUs (AMD EPYC)."]}